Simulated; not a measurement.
{"material": "amorphous Fe₇₉B₁₅C₆", "nominal_atomic_percent": {"B": 15.0, "C": 6.0, "Fe": 79.0}, "how_its_cells_were_made": "The learned potential PET-OMat-S 1.0 cooled 4 melts of about 100 atoms (starting temperature 2400 to 2600 K) at 67 to 72 K/ps, with its pressure corrected to DFT's, to 45% of their starting temperature, and then to 300 K in a few ps. VASP, in r²SCAN at one k-point, with collinear spin from a ferromagnetic start, then relaxed each glass's atoms and volume at 0 K. So fast a quench leaves more disorder than a real glass has, and the composition may really crystallise or unmix.", "cell": "Number 3 of 4. One cell's values scatter about the glass's.", "atoms_in_the_cell": {"B": 16, "C": 6, "Fe": 81}, "structure": {"method": "A learned potential's quench, relaxed in r²SCAN by VASP.", "cubic_cell_side_angstrom": 10.257, "positions_angstrom": {"B": [[0.45, 4.08, 4.66], [2.58, 9.9, 7.37], [0.67, 7.06, 8.89], [6.65, 8.62, 6.31], [0.75, 0.16, 2.06], [7.77, 1.44, 8.92], [3.77, 1.41, 4.58], [9.3, 5.06, 1.86], [4.1, 8.34, 0.53], [5.79, 8.87, 0.26], [9.97, 3.11, 7.37], [6.03, 1.88, 1.19], [7.59, 3.39, 5.08], [7.39, 5.22, 4.86], [8.57, 6.42, 4.41], [4.54, 5.01, 4.98]], "C": [[1.19, 7.94, 5.44], [2.94, 4.89, 2.28], [4.54, 7.76, 3.8], [6.48, 4.79, 0.02], [9.44, 0.27, 5.92], [5.85, 9.95, 5.84]], "Fe": [[3.6, 5.6, 6.74], [8.49, 9.78, 9.61], [4.51, 8.59, 6.71], [10.04, 2.01, 2.65], [3.46, 3.12, 2.89], [7.73, 2.67, 7.12], [3.16, 3.21, 8.05], [0.45, 5.81, 0.37], [6.13, 0.54, 9.81], [2.63, 0.57, 3.06], [7.57, 3.67, 1.63], [1.76, 6.51, 2.31], [8.86, 7.4, 9.01], [5.99, 4.01, 3.8], [6.74, 10.09, 2.04], [2.29, 7.77, 7.37], [0.12, 8.51, 0.81], [2.5, 4.88, 4.42], [10.01, 3.47, 0.82], [1.38, 4.18, 6.56], [1.06, 8.64, 3.36], [1.76, 2.43, 4.47], [7.78, 8.03, 1.01], [6.04, 1.81, 5.35], [7.74, 1.93, 3.41], [6.63, 8.44, 8.63], [2.68, 9.7, 5.17], [0.29, 0.45, 4.3], [9.1, 4.7, 6.08], [4.11, 2.15, 10.26], [1.01, 3.07, 9.02], [4.95, 9.69, 4.13], [9.58, 2.38, 5.43], [0.72, 9.54, 6.38], [5.79, 6.62, 7.4], [3.25, 8.39, 2.51], [5.38, 2.44, 7.88], [8.66, 9.07, 7.14], [1.69, 1.57, 6.78], [8.85, 3.11, 9.2], [2.19, 7.67, 10.11], [0.48, 6.22, 4.64], [8.9, 4.34, 3.67], [9.87, 5.15, 8.36], [5.23, 1.67, 3.01], [7.39, 8.21, 3.71], [9.44, 8.36, 4.84], [7.93, 6.84, 6.4], [5.11, 4.12, 1.38], [4.09, 9.62, 9.0], [4.51, 0.04, 1.35], [2.15, 5.53, 8.69], [5.54, 7.88, 2.14], [3.74, 6.24, 0.88], [6.09, 4.39, 6.28], [6.0, 6.63, 10.25], [4.75, 4.75, 9.07], [9.04, 9.75, 2.49], [0.71, 9.28, 8.73], [8.13, 1.47, 0.86], [2.31, 0.99, 9.05], [2.53, 4.13, 0.46], [0.05, 7.03, 6.92], [9.48, 6.96, 2.59], [3.87, 3.17, 5.7], [9.57, 1.05, 7.77], [6.56, 2.97, 9.78], [1.85, 1.99, 1.32], [4.12, 7.21, 8.85], [8.29, 5.54, 0.22], [4.17, 0.78, 6.59], [2.26, 9.82, 0.75], [6.75, 0.34, 7.47], [4.37, 5.87, 3.13], [2.93, 7.23, 4.83], [0.07, 0.91, 0.12], [7.74, 0.05, 4.99], [0.97, 4.29, 2.64], [7.29, 5.0, 8.33], [5.81, 6.69, 4.86], [7.16, 5.94, 2.63]]}}, "density": {"method": "The volume that VASP's r²SCAN gave after the learned potential's quench.", "known_error": "Against 31 measured amorphous metals it was 3% high on average, and its root-mean-square error in a change was 9%.", "g_per_cm3": 7.34}}